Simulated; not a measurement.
{"series": "recombinative desorption, as the cover of the other sites changes (reaction: F* + H* → HF(g); crystal: Ge; face: (001)-2×1; at facing atoms of two dimer rows (Ge–F and Sn–H))", "what_changes": "the cover of the other sites", "about": "These values are gathered from the members' own records, and the series may have further members that aren't given here. A pair of members is compared in the methods that have both. The methods disagree on it if two put it in opposite orders, each by more than any stated margin, and it's otherwise too close to tell if one is within that margin. Signs are counted likewise. A percentage is null where the mean size is within the margin. Agreement between methods doesn't show that they're right.", "quantities": [{"quantity": "the barrier from the lowest earlier minimum on the surface to the saddle, in eV", "methods_and_checks": [{"for": ["H"], "about": "Plane-wave PAW DFT on slabs in the DFT code, with no zero-point terms. A learned potential proposed the structures, r²SCAN+rVV10 converged them, and any other method is a single point on those. This sort of step missed our check against measurements. Against 6 measured barriers to the desorption of H₂ from Si, Ge and diamond, and of HCl and HBr from Ge, with zero-point terms added and the lowest of our mechanisms for each, r²SCAN+rVV10 was off by 0.33 eV on average (15% of their mean size), and too high in 4. On the same structures the error was 0.34 eV (15%) in HSE06-D3(BJ), 0.43 eV (19%) in rev-vdW-DF2, 0.49 eV (21%) in RPBE. Of 8 differences over 0.3 eV between those cases, r²SCAN+rVV10 had the right sign in 8, and was off by 0.63 eV (39%) on average. Most of the references rest on desorption peaks with an assumed prefactor, and are uncertain by about 15%. The largest misses, on diamond, are each for one mechanism. RPBE has no dispersion term, so can put a state that dispersion binds, as it does a large adsorbed molecule, far too high. The methods' agreement is therefore also counted without it. A value “on a cluster” is a hybrid's on the slab, corrected to the named method on a cluster that is cut from it, and so isn't independent of that hybrid's."}, {"for": ["none"], "about": "Plane-wave PAW DFT on slabs in the DFT code, with no zero-point terms. A learned potential proposed the structures, r²SCAN+rVV10 converged them, and any other method is a single point on those. This sort of step missed our check against measurements. Against 6 measured barriers to the desorption of H₂ from Si, Ge and diamond, and of HCl and HBr from Ge, with zero-point terms added and the lowest of our mechanisms for each, r²SCAN+rVV10 was off by 0.33 eV on average (15% of their mean size), and too high in 4. On the same structures the error was 0.34 eV (15%) in HSE06-D3(BJ), 0.43 eV (19%) in rev-vdW-DF2, 0.49 eV (21%) in RPBE. Of 8 differences over 0.3 eV between those cases, r²SCAN+rVV10 had the right sign in 8, and was off by 0.63 eV (39%) on average. Most of the references rest on desorption peaks with an assumed prefactor, and are uncertain by about 15%. The largest misses, on diamond, are each for one mechanism. RPBE has no dispersion term, so can put a state that dispersion binds, as it does a large adsorbed molecule, far too high. The methods' agreement is therefore also counted without it."}], "members": [{"member": "H", "note": "Its own record lists a doubt.", "r²SCAN+rVV10": 1.84, "HSE06-D3(BJ)": 1.92, "rev-vdW-DF2": 1.47, "RPBE": 1.58, "ωB97M-V on a cluster": 2.12}, {"member": "none", "r²SCAN+rVV10": 1.45, "HSE06-D3(BJ)": 1.51, "rev-vdW-DF2": 1.15, "RPBE": 1.24}], "agreement": {"margin": 0.03, "all methods but RPBE and ωB97M-V on a cluster": {"on_each_member's_sign": {"agree": 2, "disagree": 0}, "on_each_pair's_order": {"agree": 1, "disagree": 0}}, "all methods": {"on_each_member's_sign": {"agree": 2, "disagree": 0}, "on_each_pair's_order": {"agree": 1, "disagree": 0}}, "HSE06-D3(BJ) against r²SCAN+rVV10": {"on_each_member's_sign": {"agree": 2, "disagree": 0}, "on_each_pair's_order": {"agree": 1, "disagree": 0}, "mean_difference": 0.07, "mean_absolute_difference_as_percent_of_the_mean_size": 4.3, "mean_absolute_difference_in_changes_between_members_as_percent_of_their_mean_size": 5.1}, "rev-vdW-DF2 against r²SCAN+rVV10": {"on_each_member's_sign": {"agree": 2, "disagree": 0}, "on_each_pair's_order": {"agree": 1, "disagree": 0}, "mean_difference": -0.335, "mean_absolute_difference_as_percent_of_the_mean_size": 20.4, "mean_absolute_difference_in_changes_between_members_as_percent_of_their_mean_size": 17.9}, "RPBE against r²SCAN+rVV10": {"on_each_member's_sign": {"agree": 2, "disagree": 0}, "on_each_pair's_order": {"agree": 1, "disagree": 0}, "mean_difference": -0.235, "mean_absolute_difference_as_percent_of_the_mean_size": 14.3, "mean_absolute_difference_in_changes_between_members_as_percent_of_their_mean_size": 12.8}}}, {"quantity": "the largest rise on the whole way from the reactants to the products, any desorption included, in eV", "methods_and_checks": [{"for": ["H"], "about": "Plane-wave PAW DFT on slabs in the DFT code, with no zero-point terms. A learned potential proposed the structures, r²SCAN+rVV10 converged them, and any other method is a single point on those. This sort of step missed our check against measurements. Against 6 measured barriers to the desorption of H₂ from Si, Ge and diamond, and of HCl and HBr from Ge, with zero-point terms added and the lowest of our mechanisms for each, r²SCAN+rVV10 was off by 0.33 eV on average (15% of their mean size), and too high in 4. On the same structures the error was 0.34 eV (15%) in HSE06-D3(BJ), 0.43 eV (19%) in rev-vdW-DF2, 0.49 eV (21%) in RPBE. Of 8 differences over 0.3 eV between those cases, r²SCAN+rVV10 had the right sign in 8, and was off by 0.63 eV (39%) on average. Most of the references rest on desorption peaks with an assumed prefactor, and are uncertain by about 15%. The largest misses, on diamond, are each for one mechanism. RPBE has no dispersion term, so can put a state that dispersion binds, as it does a large adsorbed molecule, far too high. The methods' agreement is therefore also counted without it. A value “on a cluster” is a hybrid's on the slab, corrected to the named method on a cluster that is cut from it, and so isn't independent of that hybrid's."}, {"for": ["none"], "about": "Plane-wave PAW DFT on slabs in the DFT code, with no zero-point terms. A learned potential proposed the structures, r²SCAN+rVV10 converged them, and any other method is a single point on those. This sort of step missed our check against measurements. Against 6 measured barriers to the desorption of H₂ from Si, Ge and diamond, and of HCl and HBr from Ge, with zero-point terms added and the lowest of our mechanisms for each, r²SCAN+rVV10 was off by 0.33 eV on average (15% of their mean size), and too high in 4. On the same structures the error was 0.34 eV (15%) in HSE06-D3(BJ), 0.43 eV (19%) in rev-vdW-DF2, 0.49 eV (21%) in RPBE. Of 8 differences over 0.3 eV between those cases, r²SCAN+rVV10 had the right sign in 8, and was off by 0.63 eV (39%) on average. Most of the references rest on desorption peaks with an assumed prefactor, and are uncertain by about 15%. The largest misses, on diamond, are each for one mechanism. RPBE has no dispersion term, so can put a state that dispersion binds, as it does a large adsorbed molecule, far too high. The methods' agreement is therefore also counted without it."}], "members": [{"member": "H", "note": "Its own record lists a doubt.", "r²SCAN+rVV10": 1.84, "HSE06-D3(BJ)": 1.92, "rev-vdW-DF2": 1.54, "RPBE": 1.58, "ωB97M-V on a cluster": 2.12}, {"member": "none", "r²SCAN+rVV10": 1.45, "HSE06-D3(BJ)": 1.51, "rev-vdW-DF2": 1.15, "RPBE": 1.24}], "agreement": {"margin": 0.03, "all methods but RPBE and ωB97M-V on a cluster": {"on_each_member's_sign": {"agree": 2, "disagree": 0}, "on_each_pair's_order": {"agree": 1, "disagree": 0}}, "all methods": {"on_each_member's_sign": {"agree": 2, "disagree": 0}, "on_each_pair's_order": {"agree": 1, "disagree": 0}}, "HSE06-D3(BJ) against r²SCAN+rVV10": {"on_each_member's_sign": {"agree": 2, "disagree": 0}, "on_each_pair's_order": {"agree": 1, "disagree": 0}, "mean_difference": 0.07, "mean_absolute_difference_as_percent_of_the_mean_size": 4.3, "mean_absolute_difference_in_changes_between_members_as_percent_of_their_mean_size": 5.1}, "rev-vdW-DF2 against r²SCAN+rVV10": {"on_each_member's_sign": {"agree": 2, "disagree": 0}, "on_each_pair's_order": {"agree": 1, "disagree": 0}, "mean_difference": -0.3, "mean_absolute_difference_as_percent_of_the_mean_size": 18.2, "mean_absolute_difference_in_changes_between_members_as_percent_of_their_mean_size": 0.0}, "RPBE against r²SCAN+rVV10": {"on_each_member's_sign": {"agree": 2, "disagree": 0}, "on_each_pair's_order": {"agree": 1, "disagree": 0}, "mean_difference": -0.235, "mean_absolute_difference_as_percent_of_the_mean_size": 14.3, "mean_absolute_difference_in_changes_between_members_as_percent_of_their_mean_size": 12.8}}}, {"quantity": "the reaction energy, in eV", "methods_and_checks": [{"for": ["H"], "about": "Plane-wave PAW DFT on slabs in the DFT code, with no zero-point terms. A learned potential proposed the structures, r²SCAN+rVV10 converged them, and any other method is a single point on those. This sort of step missed our check against measurements. Against 6 measured barriers to the desorption of H₂ from Si, Ge and diamond, and of HCl and HBr from Ge, with zero-point terms added and the lowest of our mechanisms for each, r²SCAN+rVV10 was off by 0.33 eV on average (15% of their mean size), and too high in 4. On the same structures the error was 0.34 eV (15%) in HSE06-D3(BJ), 0.43 eV (19%) in rev-vdW-DF2, 0.49 eV (21%) in RPBE. Of 8 differences over 0.3 eV between those cases, r²SCAN+rVV10 had the right sign in 8, and was off by 0.63 eV (39%) on average. Most of the references rest on desorption peaks with an assumed prefactor, and are uncertain by about 15%. The largest misses, on diamond, are each for one mechanism. RPBE has no dispersion term, so can put a state that dispersion binds, as it does a large adsorbed molecule, far too high. The methods' agreement is therefore also counted without it. A value “on a cluster” is a hybrid's on the slab, corrected to the named method on a cluster that is cut from it, and so isn't independent of that hybrid's."}, {"for": ["none"], "about": "Plane-wave PAW DFT on slabs in the DFT code, with no zero-point terms. A learned potential proposed the structures, r²SCAN+rVV10 converged them, and any other method is a single point on those. This sort of step missed our check against measurements. Against 6 measured barriers to the desorption of H₂ from Si, Ge and diamond, and of HCl and HBr from Ge, with zero-point terms added and the lowest of our mechanisms for each, r²SCAN+rVV10 was off by 0.33 eV on average (15% of their mean size), and too high in 4. On the same structures the error was 0.34 eV (15%) in HSE06-D3(BJ), 0.43 eV (19%) in rev-vdW-DF2, 0.49 eV (21%) in RPBE. Of 8 differences over 0.3 eV between those cases, r²SCAN+rVV10 had the right sign in 8, and was off by 0.63 eV (39%) on average. Most of the references rest on desorption peaks with an assumed prefactor, and are uncertain by about 15%. The largest misses, on diamond, are each for one mechanism. RPBE has no dispersion term, so can put a state that dispersion binds, as it does a large adsorbed molecule, far too high. The methods' agreement is therefore also counted without it."}], "members": [{"member": "H", "note": "Its own record lists a doubt.", "r²SCAN+rVV10": 1.74, "HSE06-D3(BJ)": 1.64, "rev-vdW-DF2": 1.54, "RPBE": 1.33}, {"member": "none", "r²SCAN+rVV10": 0.93, "HSE06-D3(BJ)": 0.7, "rev-vdW-DF2": 0.62, "RPBE": 0.38}], "agreement": {"margin": 0.03, "all methods but RPBE": {"on_each_member's_sign": {"agree": 2, "disagree": 0}, "on_each_pair's_order": {"agree": 1, "disagree": 0}}, "all methods": {"on_each_member's_sign": {"agree": 2, "disagree": 0}, "on_each_pair's_order": {"agree": 1, "disagree": 0}}, "HSE06-D3(BJ) against r²SCAN+rVV10": {"on_each_member's_sign": {"agree": 2, "disagree": 0}, "on_each_pair's_order": {"agree": 1, "disagree": 0}, "mean_difference": -0.165, "mean_absolute_difference_as_percent_of_the_mean_size": 12.4, "mean_absolute_difference_in_changes_between_members_as_percent_of_their_mean_size": 16.0}, "rev-vdW-DF2 against r²SCAN+rVV10": {"on_each_member's_sign": {"agree": 2, "disagree": 0}, "on_each_pair's_order": {"agree": 1, "disagree": 0}, "mean_difference": -0.255, "mean_absolute_difference_as_percent_of_the_mean_size": 19.1, "mean_absolute_difference_in_changes_between_members_as_percent_of_their_mean_size": 13.6}, "RPBE against r²SCAN+rVV10": {"on_each_member's_sign": {"agree": 2, "disagree": 0}, "on_each_pair's_order": {"agree": 1, "disagree": 0}, "mean_difference": -0.48, "mean_absolute_difference_as_percent_of_the_mean_size": 36.0, "mean_absolute_difference_in_changes_between_members_as_percent_of_their_mean_size": 17.3}}}]}